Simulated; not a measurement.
{"property": "capture of carriers at a defect's level", "host": "zinc-blende InP", "formula": "InP", "space_group": "F-43m", "defect": "Cu on a site of In", "symbol": "Cu_In", "level": "(-1/-2)", "series": ["Capture at the levels of Cu_In in zinc-blende InP", "Capture at the (-1/-2) level of Cu_In in zinc-blende InP, alone and with a neighbouring defect", "Capture at the (-1/-2) level of defects on a site of In in zinc-blende InP", "Capture at the (-1/-2) level of Cu on a cation's site, in several hosts"], "method": "Every value is calculated by DFT, and not measured, in our plane-wave PAW DFT code. Each is under its method's name: the screened hybrid HSE06; DD-r²SCAN, which is r²SCAN with a share of 1/ε∞ = 0.103 of unscreened exact exchange; the middle-range hybrid HISS; or plain r²SCAN, whose gap is too narrow. The cell has 216 sites, on r²SCAN's lattice, with one mean-value k-point and smooth cutoffs centred on 360 eV (HSE06 and HISS) and 450 eV (DD-r²SCAN and r²SCAN). Each charge's start came from a search of many sites, shapes and spins in r²SCAN and HSE06. HSE06 relaxed those starts. To find two states that a downhill path joins, one charge's structure is then given the other charge and relaxed. Each method relaxed both states at those spins, and followed each along the line through the minima, with closed shells kept unpolarised. Lower electronic states were searched for at both minima's structures, and not at the other points. The points take a looser SCF tolerance than the default, which moved a test's energy by under 0.2 meV. Where the carrier leaves its orbital on the defect, the difference of the two curves is extended as a straight line. Levels have Kumagai and Oba's correction (Phys. Rev. B 89, 195205), and count from that method's own band edges. The ions beyond the cell are added, as a second vibration that a point charge displaces, to the relaxation energies, Huang–Rhys factors, light, barriers and cross-sections. Cross-sections follow Alkauskas, Yan and Van de Walle (Phys. Rev. B 90, 075202), on each method's anharmonic curves. All take HSE06's electron–phonon coupling with the bands within 26 meV of the edge, uncorrected for the cell's charge, and a point charge's Sommerfeld factor at HSE06's harmonic mean mass. That analysis is by our own code. There is no spin–orbit coupling, dispersion term, vibrational entropy or narrowing of the gap by vibrations.", "lab_check": {"result": "This kind missed most of the marks that were set before it was compared with measurements. Only its levels passed. The figures are HSE06's, mostly for Si, Ge and GaN, and no gate oxide or silicon nitride was checked.", "levels": "Passed in HSE06 and DD-r²SCAN, and missed in the other two. 55 of 57 were found, and missed by 0.13 eV on average (10% of the gap), and by up to 0.67. DD-r²SCAN's missed by 0.13, HISS's by 0.18 and r²SCAN's by 0.28. Differences within a host missed by 0.14 eV, which is 90% of their mean size, though those over 0.2 eV had the right sign in 93% of pairs. The only three in oxides (Ga₂O₃ and ZnO) were all about 0.4 eV too shallow (34 to 71% of their depth). HSE06's gaps of GaN and AlN are 8% too narrow, and the other hybrids' 5 to 16% too wide. Oxides' gaps may be further off.", "relaxation_energies": "Missed. 20 were too large by 0.17 eV on average (53% of the measured mean), as an offset and not a factor, and the other hybrids' were larger still. In GaN about 0.07 eV of that comes from how the measured ones are defined. Changes within a host were good to 28%, and those over 0.1 eV had the right sign in 96% of pairs. Ten phonon energies were 37% too low, largely as they leave out the ions beyond the cell.", "light": "Missed. All 16 energies were too low, by 0.45 eV on average (17%; DD-r²SCAN's missed by 12% and HISS's by 11%) and by up to 1.3 in ZnO, though changes over 0.2 eV within a host all had the right sign. Ten widths in GaN were within 11% on average, but their order was unreliable.", "cross_sections": "Missed badly. 30 of 44 got a value. The 16 that release under three times their relaxation energy were off by a median factor of 10, and by up to 10⁵. The other 14 were off by a median factor of about 6,000, and by up to 10¹⁰ or more, nearly all too low, as were all 7 at attractive centres.", "barriers": "Missed. The cross-sections' own had a value for only 11, which missed by 0.02 eV on average, or as much as their size. Of the 16 classical barriers on the curves, 8 were under 0.1 eV, and the rest were 0.12 to 2.3 eV. So a high barrier or a small cross-section here doesn't show that the real capture is slow."}, "known_error": "A random sample, of 69 levels of 25 defects, was repeated in HSE06 in a cell about twice as large, at one k-point. In gaps over 2 eV the levels moved by 0.3% of the gap on average, the relaxation energies by 1.5% of their mean and the barriers by 5% of theirs. In narrower gaps those were 1.3%, 7% and 27%, the last mostly in a few cases. Cross-sections typically moved under twofold, but at worst by over 10⁵ (in Ge). By the later, fuller set of those repeats, about one in nine distances between the minima, and one in seven Huang–Rhys factors, moved by 10% or more. Searching 26 crossings in all coordinates changed their barriers by about 20% of their mean, and lowered 5 by over 0.1 eV. In a small cell, VASP's HSE06 repeated 172 sums of the two relaxation energies to 0.3% of their mean in the wider gaps, and to 0.5% in the narrower. In one more it ended in another electronic state, and was 55% higher. A barrier that rests on an extended curve is rough. Searching 47 defects again, with three times the random moves, found a state that was over 0.1 eV lower at 5 of their 154 stable charges (3%), all in oxides.", "definitions": "Q is the mass-weighted distance along the straight line from the higher charge's minimum (x = 0) to the lower's (x = 1). A charge's relaxation energy is its energy at the other's structure above its own minimum. Its phonon energy is from the cell's curvature along Q about that minimum, and its Huang–Rhys factor counts the phonons in its relaxation. A barrier on the curves is the least classical energy at which the two states meet, with the carrier at its band's edge. Tunnelling or a crossing off the line can make a real activation energy far lower, and a repulsive centre's field adds to it. Marcus's is (released − λ)²/4λ, for the mean relaxation energy λ, where the two are within twofold. A capture is inverted if it releases more than the final charge's relaxation energy. Light's energies are vertical ones, between the level and that band's edge. They're given where they lie in the gap and both charges keep the carrier on the defect, and don't show that it glows. A width is at half height, for a Gaussian. It takes one vibration along the line for all those in the cell, and so is narrower than they would give wherever soft and stiff ones both take part. A cross-section is for direct capture by many phonons alone, into one final structure, and is the coefficient over √(3kT/m), with the density-of-states mass. It leaves out capture through excited or hydrogen-like states, other vibrations, Auger capture and light, so a real one can be far larger. The carrier is taken to be in its band, though many oxides trap holes by themselves. A host's atom between the sites, with an empty site beside it, has sometimes just swung aside by about 1 Å, with its bonds whole. A small v is a vacancy.", "notes_with_values_in_HSE06_unless_they_name_another_method": ["Some of these results are doubtful; see the notes after them."], "band_gap_eV": {"HSE06": 1.35, "DD-r²SCAN": 1.48, "HISS": 1.73, "r²SCAN": 1.03}, "level_above_valence_band_eV": {"HSE06": 0.67, "DD-r²SCAN": 0.75, "HISS": 0.78, "r²SCAN": 0.54}, "distance_between_the_minima_u½Å": {"HSE06": 2.22, "DD-r²SCAN": 2.1, "HISS": 2.16, "r²SCAN": 1.84}, "longest_move_of_an_atom_Å": {"HSE06": 0.07, "DD-r²SCAN": 0.07, "HISS": 0.07, "r²SCAN": 0.06}, "part_of_each_relaxation_energy_from_ions_beyond_the_cell_eV": 0.03, "states": [{"charge": -1, "net_spin_μB": 1, "structure_in_HSE06": "One Cu lies on a 4-fold site of In, with 4 P at 2.35 to 2.37 Å.", "relaxation_energy_eV": {"HSE06": 0.12, "DD-r²SCAN": 0.11, "HISS": 0.14, "r²SCAN": 0.09}, "phonon_energy_meV": {"HSE06": 13, "DD-r²SCAN": 13, "HISS": 14, "r²SCAN": 12}, "Huang_Rhys_factor": {"HSE06": 8.1, "DD-r²SCAN": 7.4, "HISS": 8.6, "r²SCAN": 5.5}}, {"charge": -2, "net_spin_μB": 0, "structure_in_HSE06": "One Cu lies on a 4-fold site of In, with 4 P at 2.35 Å.", "relaxation_energy_eV": {"HSE06": 0.13, "DD-r²SCAN": 0.12, "HISS": 0.14, "r²SCAN": 0.1}, "phonon_energy_meV": {"HSE06": 13, "DD-r²SCAN": 13, "HISS": 15, "r²SCAN": 13}, "Huang_Rhys_factor": {"HSE06": 8.4, "DD-r²SCAN": 7.7, "HISS": 8.7, "r²SCAN": 5.9}}], "electron_capture": {"reaction": "Cu_In(-1) + e⁻ → Cu_In(-2)", "centre": "repulsive", "energy_released_eV": {"HSE06": 0.68, "DD-r²SCAN": 0.73, "HISS": 0.95, "r²SCAN": 0.48}, "barrier_on_the_curves_eV": {"HSE06": 0.55, "DD-r²SCAN": 0.71, "HISS": 1.09, "r²SCAN": 0.34}, "Marcus's_barrier_eV": {"HSE06": 0.61, "DD-r²SCAN": 0.8, "HISS": 1.16, "r²SCAN": 0.42}, "emitted_light_eV": {"HSE06": 0.55, "DD-r²SCAN": 0.61, "HISS": 0.81, "r²SCAN": 0.39}, "its_width_at_0_K_eV": {"HSE06": 0.12, "DD-r²SCAN": 0.12, "HISS": 0.13, "r²SCAN": 0.11}, "absorbed_light_that_frees_the_carrier_eV": {"HSE06": 0.8, "DD-r²SCAN": 0.85, "HISS": 1.09, "r²SCAN": 0.57}, "doubts_on_the_cross_section": "In HSE06 the capture releases over three times its relaxation energy, where one vibration gives far too little, and other routes usually take over. The coupling along the line is very weak, as it is where symmetry forbids it, so other vibrations, or a band just past the edge, may carry the capture. The coupling is that of one of several orbitals of nearly the same energy, so the carrier's own may differ.", "direct_multiphonon_cross_section_at_300_K_cm²": {"HSE06": "under 1e-24", "DD-r²SCAN": "under 1e-24", "HISS": "under 1e-24", "r²SCAN": 3.6e-23}, "in_HSE06": {"coupling_eV_per_u½Å": 0.0002, "coupling_taken_at": "Cu_In(-2)", "Sommerfeld_factor_at_300_K": 0.18}}, "hole_capture": {"reaction": "Cu_In(-2) + h⁺ → Cu_In(-1)", "centre": "attractive", "energy_released_eV": {"HSE06": 0.67, "DD-r²SCAN": 0.75, "HISS": 0.78, "r²SCAN": 0.54}, "barrier_rests_on_an_extended_curve_in": "HSE06, DD-r²SCAN, HISS and r²SCAN", "barrier_on_the_curves_eV": {"HSE06": 0.67, "DD-r²SCAN": 0.97, "HISS": 0.78, "r²SCAN": 0.67}, "Marcus's_barrier_eV": {"HSE06": 0.59, "DD-r²SCAN": 0.84, "HISS": 0.71, "r²SCAN": 0.56}, "emitted_light_eV": {"HSE06": 0.55, "DD-r²SCAN": 0.63, "HISS": 0.64, "r²SCAN": 0.46}, "its_width_at_0_K_eV": {"HSE06": 0.11, "DD-r²SCAN": 0.11, "HISS": 0.12, "r²SCAN": 0.1}, "absorbed_light_that_frees_the_carrier_eV": {"HSE06": 0.8, "DD-r²SCAN": 0.87, "HISS": 0.92, "r²SCAN": 0.64}, "doubts_on_the_cross_section": "In HSE06 the capture releases over three times its relaxation energy, where one vibration gives far too little, and other routes usually take over. An attractive centre often captures much faster through its hydrogen-like states.", "direct_multiphonon_cross_section_at_300_K_cm²": {"HSE06": 3.9e-20, "DD-r²SCAN": 1.8e-22, "HISS": 2e-21, "r²SCAN": 2.1e-19}, "its_range_among_the_hybrids_in_decades": 2.3, "in_HSE06": {"coupling_eV_per_u½Å": 0.016, "coupling_taken_at": "Cu_In(-1)", "Sommerfeld_factor_at_300_K": 11.0, "coefficient_at_300_K_cm³_per_s": 5.5e-13, "cross_section_cm²": {"150 K": 4.9e-22, "450 K": 9.9e-19}, "its_activation_energy_near_300_K_eV": 0.2}}, "agreement_between_methods": {"the_level_lies": {"in the gap's lower half": "HSE06 and HISS", "in the gap's upper half": "DD-r²SCAN and r²SCAN"}, "the_lower_barrier_on_the_curves_is": {"the electron's": "HSE06, DD-r²SCAN and r²SCAN", "the hole's": "HISS"}, "the_electron's_capture_is": {"inverted": "HSE06, DD-r²SCAN, HISS and r²SCAN"}, "the_hole's_capture_is": {"inverted": "HSE06, DD-r²SCAN, HISS and r²SCAN"}, "range_of_λ_among_the_hybrids_as_percent_of_its_mean": 19}, "atoms_in_HSE06": {"orbital_that_takes_the_carrier": "By Löwdin's projections at x = 0.5 and one k-point, which can make like atoms differ, it has 26% on Cu1 (mostly d), 22% on P3 (mostly p), 7% on P1 (mostly p) and 7% on P2 (mostly p), and 9% on the half of the atoms that is furthest from the defect.", "bonds_and_near_distances_that_change_most_Å_from_-1_to_-2": ["In3–P3 2.570 → 2.525", "In4–P3 2.568 → 2.525", "In1–P1 2.565 → 2.525", "P2–In2 2.563 → 2.525", "P4–Cu1 2.373 → 2.345", "In5–P3 2.549 → 2.526"], "columns": "atom | place at x = 0, in Å from the defect's middle | move to x = 1, in Å | moments at x = 0 and 1, in μB | Bader charges likewise", "nearest_atoms": ["Cu1 | 0.00 0.00 0.00 | -0.02 -0.01 0.01 | 0.33 0.00 | 0.39 0.28", "P1 | 1.30 -1.43 -1.35 | 0.03 0.06 0.00 | 0.07 0.00 | -0.88 -0.87", "P2 | 1.30 1.35 1.43 | 0.03 0.00 -0.06 | 0.07 0.00 | -0.88 -0.87", "P3 | -1.33 -1.38 1.38 | -0.05 0.02 -0.01 | 0.19 0.00 | -0.81 -0.87", "P4 | -1.39 1.36 -1.36 | 0.01 -0.02 0.02 | 0.02 0.00 | -0.91 -0.87", "In1 | 2.84 -0.05 -2.87 | 0.03 -0.02 -0.01 | 0.02 0.00 | 0.97 0.96", "In2 | 2.84 2.87 0.05 | 0.03 0.00 0.01 | 0.02 0.00 | 0.97 0.96", "In3 | -2.89 -0.01 2.89 | -0.02 -0.06 0.00 | 0.02 0.00 | 0.97 0.96", "In4 | -2.89 -2.90 0.01 | -0.02 0.00 0.06 | 0.02 0.00 | 0.97 0.96", "In5 | -0.02 -2.92 2.92 | -0.06 0.03 -0.03 | 0.01 0.00 | 0.97 0.96"]}, "curves_in_HSE06": {"columns": "x | Q in u½Å | the cell's energy in eV above its own minimum, of Cu_In(-1) | of Cu_In(-2). Brackets mark a point that the curve leaves out, as one charge's electrons are changing their state there or before it, and a dash one that wasn't obtained.", "points": ["-5.30 | -11.78 | 2.588 | 3.699", "-3.85 | -8.57 | 1.393 | 2.260", "-2.51 | -5.58 | 0.597 | 1.210", "-1.22 | -2.70 | 0.141 | 0.492", "0.00 | 0.00 | 0.000 | 0.102", "0.25 | 0.56 | 0.006 | 0.058", "0.50 | 1.11 | 0.024 | 0.026", "0.75 | 1.67 | 0.053 | 0.006", "1.00 | 2.22 | 0.094 | 0.000", "2.17 | 4.83 | (0.316) | 0.142", "3.40 | 7.56 | – | 0.603", "4.64 | 10.32 | – | 1.401", "5.95 | 13.23 | – | 2.599"]}, "host_crystal": {"primitive_cell_Å": ["2.9534 -2.9534 0.0000", "-2.9534 0.0000 -2.9533", "2.9534 2.9534 0.0000"], "supercell_matrix": [[-3, -6, -3], [-3, 0, 3], [-3, 0, -3]], "nearest_image_Å": 17.7, "means_over_directions_in_r²SCAN": {"optical_permittivity": 9.74, "static_permittivity": 12.7, "mean_longitudinal_optical_phonon_meV": 42}, "masses_of_one_band_and_valley_in_HSE06": {"electron": {"density_of_states": 0.081, "harmonic_mean": 0.081}, "hole": {"density_of_states": 0.68, "harmonic_mean": 0.17}}}, "notes_on_the_results": {"notes_with_values_in_HSE06_unless_they_name_another_method": ["In this host bonds that should be equal can come out slightly unequal. "]}, "run_times": ["HSE06 relaxation and search for lower electronic states in our DFT code, 3 runs (216 atoms): 36 to 58 s each on one H100.", "HSE06 in our DFT code: both charges' relaxations, the points of both curves, and the searches for lower electronic states (216 atoms): 573 s on one H100.", "HSE06 relaxation of the perfect supercell, and band edges in the primitive cell, in our DFT code (216 atoms): 14 s on one H100.", "HSE06 electron–phonon couplings with the band edges in our DFT code (216 atoms): 327 s on one H100.", "DD-r²SCAN in our DFT code: both charges' relaxations, the points of both curves, and the searches for lower electronic states (216 atoms): 744 s on one H100.", "DD-r²SCAN relaxation of the perfect supercell, and band edges in the primitive cell, in our DFT code (216 atoms): 17 s on one H100.", "HISS in our DFT code: both charges' relaxations, the points of both curves, and the searches for lower electronic states (216 atoms): 581 s on one H100.", "HISS relaxation of the perfect supercell, and band edges in the primitive cell, in our DFT code (216 atoms): 27 s on one H100.", "r²SCAN in our DFT code: both charges' relaxations, the points of both curves, and the searches for lower electronic states (216 atoms): 3,548 s on 32 vCPUs (AMD EPYC 9755).", "r²SCAN relaxation of the perfect supercell, and band edges in the primitive cell, in our DFT code (216 atoms): 38 s on 32 vCPUs (AMD EPYC)."]}